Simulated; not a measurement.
{"formula": "VRu3P2", "space_group": "Pmc2_1", "property": "Bader charges", "method": {"name": "r²SCAN, with Bader's analysis of the density", "program": "our DFT code", "known_error": "In our tests on over 100 crystals, our DFT code's and VASP's mean charges of an element differed by 0.01 e in the median, and by about 0.3 e at most, in perchlorates, where our DFT code's match a calculation with all the electrons."}, "notes": ["Sites are numbered by element in the order of the structure's list, and are given only where an element's atoms differ by 0.05 e or more.", "A Bader charge is not an oxidation state: in a salt it's usually smaller, and in an alloy it also counts how the atoms share the space.", "Our own script averages the atoms' charges, and gives any maximum of the density on a bond between two like atoms of a non-metal or metalloid to those atoms.", "Electrons between the atoms, as in an electride, count as an atom's unless the density has a maximum there.", "The remaining notes are on the crystal's structure and ground state.", "r²SCAN can give a metal moments that are too large, or that the real one lacks, and can choose the wrong order."], "structure": {"cell": {"a": 3.795, "b": 6.778, "c": 6.113}, "sites": [["V", "2a", 0, 0.0857, 0], ["Ru", "2a", 0, 0.3188, 0.3756], ["Ru", "2b", 0.5, 0.1878, 0.6694], ["Ru", "2b", 0.5, 0.4057, 0.0533], ["P", "2a", 0, 0.3684, 0.7546], ["P", "2b", 0.5, 0.1324, 0.2863]], "relaxed_in": "r²SCAN", "starting_structure": "a calculated one from the Alexandria database"}, "values": {"mean_charges_e": {"V": 1.24, "Ru": -0.11, "P": -0.45}, "charges_of_unlike_sites_e": {"Ru1": -0.15, "Ru2": -0.26, "Ru3": 0.08, "P1": -0.35, "P2": -0.55}, "mean_basin_volumes_Å3": {"V": 9.8, "Ru": 14.4, "P": 12.9}}, "ground_state": {"method": "r²SCAN", "program": "our DFT code", "energy_above_hull_meV_per_atom": 0, "magnetic_order": "antiferromagnetic"}, "run_times": {"this_property": ["Our DFT code, r²SCAN single point with Bader charges (12 atoms, 540 k-points, spin-polarised): 1.7 min on 16 vCPUs (AMD EPYC)."]}}